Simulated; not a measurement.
{"formula": "Sr2CrAmO6", "space_group": "P2_1/c", "property": "Bader charges", "method": {"name": "r²SCAN+U (U = 1 eV on Cr), with Bader's analysis of the density", "program": "our DFT code", "known_error": "In our tests on over 100 crystals, our DFT code's and VASP's mean charges of an element differed by 0.01 e in the median, and by about 0.3 e at most, in perchlorates, where our DFT code's match a calculation with all the electrons."}, "notes": ["A Bader charge is not an oxidation state: in a salt it's usually smaller, and in an alloy it also counts how the atoms share the space.", "Our own script averages the atoms' charges, and gives any maximum of the density on a bond between two like atoms of a non-metal or metalloid to those atoms.", "The values leave out spin–orbit coupling.", "The remaining notes are on the crystal's structure and ground state.", "Nearly all the compounds of Am from which the hull is built are copies of like elements' compounds, so a missing competing phase is likelier than usual.", "A partly filled 5f shell has several states in r²SCAN, and a calculation can end in one that is up to 0.1 eV per atom above the lowest, with another gap and another ranking of the magnetic orders. In our tests against measurement, r²SCAN bound trivalent americium too weakly, by about 0.8 eV for each Am atom, and tetravalent by 0.4. So it can make americium divalent where it really isn't.", "The ground state's moments on americium are the spins alone, without the orbital moments that spin–orbit coupling brings. In trivalent americium, the usual kind, the orbital moment cancels the spin, so americium may really have no moment.", "r²SCAN puts the filled 5f levels of americium too high and the empty ones too low, so the real gap may be much wider than r²SCAN's, as it was by 1.5 to 2 eV in our tests of three dioxides.", "r²SCAN+U can choose the wrong magnetic order, or give one to a crystal that really has none."], "values": {"mean_charges_e": {"Sr": 1.62, "Cr": 1.92, "Am": 2.35, "O": -1.25}, "mean_basin_volumes_Å3": {"Sr": 16.0, "Cr": 7.6, "Am": 14.2, "O": 13.1}}, "structure": {"cell": {"a": 5.726, "b": 5.728, "c": 9.884, "beta": 125.16}, "sites": [["Sr", "4e", 0.2425, 0.0288, 0.7486], ["Cr", "2a", 0, 0, 0], ["Am", "2d", 0.5, 0, 0.5], ["O", "4e", 0.1705, 0.2253, 0.4632], ["O", "4e", 0.2365, 0.7088, 0.463], ["O", "4e", 0.3108, 0.0135, 0.2408]], "relaxed_in": "r²SCAN+U (U = 1 eV on Cr)", "starting_structure": "a guess, made by putting other elements into another crystal's structure, with its cell estimated from like compounds, by learned potentials and a fit to DFT's volumes"}, "ground_state": {"method": "r²SCAN+U", "program": "our DFT code", "energy_above_hull_meV_per_atom": 22, "magnetic_order": "ferromagnetic"}, "run_times": {"this_property": ["Our DFT code, r²SCAN+U single point with Bader charges (20 atoms, 150 k-points, spin-polarised): 67 s on 16 vCPUs (Intel Xeon)."]}}